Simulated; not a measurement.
{"formula": "Hg3BeS4", "space_group": "I-42m", "property": "infrared spectrum", "method": {"name": "r²SCAN, from the harmonic vibrations at Γ and the Born charges", "program": "dft", "known_error": "In our tests of r²SCAN on 200 measured infrared and Raman lines of 41 crystals, half of the frequencies were within 1.6% and nine in ten within 7%, soft ones worst, but no intensity was compared with a measurement."}, "notes": ["By symmetry, the optical modes are 2A1 + 2B1, seen in Raman spectra alone; 4B2 + 6E, seen in both Raman and infrared spectra; and A2, seen in neither.", "Only a few kinds of bond are examined in naming a mode's motion, so it may also stretch others.", "The lines are at their harmonic, transverse frequencies. Stability away from Γ wasn't calculated. Intensities are areas, averaged over directions and for a mole of the formula as it's written. A relative one has the largest as 100, and is null where symmetry forbids the line. Brackets give the direction of the field that is absorbed. Only the main shares of the kinetic energy are given.", "The values leave out spin–orbit coupling."], "caution": "The crystal's structure or ground state is in some doubt; see the notes after the results.", "structure": {"cell": {"a": 5.661, "c": 11.19}, "sites": [["Hg", "2a", 0, 0, 0], ["Hg", "4d", 0, 0.5, 0.25], ["Be", "2b", 0, 0, 0.5], ["S", "8i", 0.2164, 0.2164, 0.39]], "relaxed_in": "r²SCAN", "starting_structure": "a calculated one from the Open Quantum Materials Database"}, "values": {"infrared_active_lines": 10, "strongest_line_cm-1": 476, "its_intensity_km_per_mol": 1286, "total_intensity_km_per_mol": 3633, "highest_polar_longitudinal_frequency_cm-1": 512, "lines": [{"frequency_cm-1": 28, "symmetry": "E (⊥ c)", "relative_intensity": 0, "raman_active": true, "kinetic_energy": "Hg 93%"}, {"frequency_cm-1": 35, "symmetry": "B1", "relative_intensity": null, "raman_active": true, "kinetic_energy": "Hg 95%"}, {"frequency_cm-1": 46, "symmetry": "B2 (∥ c)", "relative_intensity": 3, "raman_active": true, "kinetic_energy": "Hg 87%"}, {"frequency_cm-1": 57, "symmetry": "E (⊥ c)", "relative_intensity": 5, "raman_active": true, "kinetic_energy": "Hg 91%"}, {"frequency_cm-1": 149, "symmetry": "E (⊥ c)", "relative_intensity": 79, "raman_active": true, "kinetic_energy": "S 68%, Hg 26%", "motion": "shifts BeS₄ groups"}, {"frequency_cm-1": 157, "symmetry": "B2 (∥ c)", "relative_intensity": 39, "raman_active": true, "kinetic_energy": "S 66%, Hg 29%", "motion": "shifts BeS₄ groups"}, {"frequency_cm-1": 250, "symmetry": "E (⊥ c)", "relative_intensity": 0, "raman_active": true, "kinetic_energy": "S 94%", "motion": "turns BeS₄ groups"}, {"frequency_cm-1": 262, "symmetry": "B2 (∥ c)", "relative_intensity": 2, "raman_active": true, "kinetic_energy": "S 93%", "motion": "bends BeS₄ groups"}, {"frequency_cm-1": 267, "symmetry": "A2", "relative_intensity": null, "raman_active": false, "kinetic_energy": "S 100%", "motion": "turns BeS₄ groups"}, {"frequency_cm-1": 271, "symmetry": "A1", "relative_intensity": null, "raman_active": true, "kinetic_energy": "S 100%", "motion": "bends BeS₄ groups"}, {"frequency_cm-1": 274, "symmetry": "E (⊥ c)", "relative_intensity": 9, "raman_active": true, "kinetic_energy": "S 93%", "motion": "bends BeS₄ groups"}, {"frequency_cm-1": 302, "symmetry": "B1", "relative_intensity": null, "raman_active": true, "kinetic_energy": "S 95%", "motion": "bends BeS₄ groups"}, {"frequency_cm-1": 316, "symmetry": "A1", "relative_intensity": null, "raman_active": true, "kinetic_energy": "S 100%", "motion": "stretches Be–S symmetrically"}, {"frequency_cm-1": 476, "symmetry": "E (⊥ c)", "relative_intensity": 100, "raman_active": true, "kinetic_energy": "Be 87%", "motion": "stretches Be–S antisymmetrically"}, {"frequency_cm-1": 489, "symmetry": "B2 (∥ c)", "relative_intensity": 44, "raman_active": true, "kinetic_energy": "Be 87%", "motion": "stretches Be–S antisymmetrically"}]}, "ground_state": {"method": "r²SCAN", "program": "dft", "energy_above_hull_meV_per_atom": 50, "magnetic_order": "none"}, "notes_on_the_results": {"notes": ["The Born charges, as means over directions and each element's atoms, are 2.72 for Hg, 1.78 for Be and −2.49 for S.", "The remaining notes are on the crystal's structure and ground state.", "Without spin–orbit coupling, a narrow gap in r²SCAN of a compound of Sb, Te, Hg or Tl can be too wide as well as too narrow."]}, "run_times": {"this_property": ["r²SCAN DFPT Γ-point phonons, permittivity and Born charges with their ground state (8 atoms, 200 k-points, 600-point k-mesh for the density and further k-points of its own for the field's response): 89 s on 16 vCPUs (AMD EPYC)."]}}